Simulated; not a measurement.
{"series": "Ions by the loss of X from Te(NH2)X, in the gas", "what_changes": "the ligand X", "about": "These values are gathered from the members' own records, and the series may have further members that aren't given here. A pair of members is compared in the methods that have both. The methods disagree on it if two put it in opposite orders, each by more than any stated margin, and it's otherwise too close to tell if one is within that margin. Signs are counted likewise. A percentage is null where the mean size is within the margin. Agreement between methods doesn't show that they're right.", "quantities": [{"quantity": "the threshold at 0 K of dissociative attachment, with the electron on what is lost, in eV", "methods_and_checks": ["A threshold is the least energy that an electron has to bring for the parts at rest, with no barrier or resonance calculated, and a negative one means that the step gives out energy. Single points in PySCF, in a triple-zeta basis with diffuse functions (quadruple zeta for CCSD(T)), on ωB97X-D3(BJ) structures, with a shared spin–orbit shift and, unless the value is vertical, zero-point energy. A member may never have been made. Each ion has the lowest form that any start reached. Other isomers weren't searched for, and may lie lower. Thresholds of attachment aren't checked against measurements."], "members": [{"member": "e⁻ + TeCl(NH2) → Te(NH2) + Cl⁻ (X = Cl)", "ωB97M-V": -0.84, "PBE0-D3(BJ)": -0.73, "r²SCAN-D4": -0.79, "B2GP-PLYP-D3(BJ)": -0.81, "CCSD(T)": -0.78}, {"member": "e⁻ + TeBr(NH2) → Te(NH2) + Br⁻ (X = Br)", "ωB97M-V": -1.05, "PBE0-D3(BJ)": -0.93, "r²SCAN-D4": -0.99, "B2GP-PLYP-D3(BJ)": -0.99, "CCSD(T)": -1.01}, {"member": "e⁻ + Te(NH2)2 → Te(NH2) + NH2⁻ (X = NH2, amido)", "ωB97M-V": 1.62, "PBE0-D3(BJ)": 1.7, "r²SCAN-D4": 1.6, "B2GP-PLYP-D3(BJ)": 1.61, "CCSD(T)": 1.6}, {"member": "e⁻ + Te(NH2)(NHtBu) → Te(NH2) + NHtBu⁻ (X = NHtBu, tert-butylamido)", "ωB97M-V": 1.39, "PBE0-D3(BJ)": 1.47, "r²SCAN-D4": 1.3, "B2GP-PLYP-D3(BJ)": 1.42, "CCSD(T)": 1.39}, {"member": "e⁻ + Te(NH2)(NEtMe) → Te(NH2) + NEtMe⁻ (X = NEtMe, ethylmethylamido)", "ωB97M-V": 1.23, "PBE0-D3(BJ)": 1.25, "r²SCAN-D4": 1.09, "B2GP-PLYP-D3(BJ)": 1.28, "CCSD(T)": 1.29}, {"member": "e⁻ + Te(NH2)(NEt2) → Te(NH2) + NEt2⁻ (X = NEt2, diethylamido)", "ωB97M-V": 1.12, "PBE0-D3(BJ)": 1.15, "r²SCAN-D4": 0.97, "B2GP-PLYP-D3(BJ)": 1.17, "CCSD(T)": 1.17}, {"member": "e⁻ + Te(NH2)(OtBu) → Te(NH2) + OtBu⁻ (X = OtBu, tert-butoxo)", "ωB97M-V": 0.57, "PBE0-D3(BJ)": 0.6, "r²SCAN-D4": 0.5, "B2GP-PLYP-D3(BJ)": 0.61, "CCSD(T)": 0.62}], "agreement": {"margin": 0.05, "all methods": {"on_each_member's_sign": {"agree": 7, "disagree": 0}, "on_each_pair's_order": {"agree": 21, "disagree": 0}}, "PBE0-D3(BJ) against ωB97M-V": {"on_each_member's_sign": {"agree": 7, "disagree": 0}, "on_each_pair's_order": {"agree": 21, "disagree": 0}, "mean_difference": 0.0671, "mean_absolute_difference_as_percent_of_the_mean_size": 6.0, "mean_absolute_difference_in_changes_between_members_as_percent_of_their_mean_size": 3.9}, "r²SCAN-D4 against ωB97M-V": {"on_each_member's_sign": {"agree": 7, "disagree": 0}, "on_each_pair's_order": {"agree": 21, "disagree": 0}, "mean_difference": -0.0514, "mean_absolute_difference_as_percent_of_the_mean_size": 7.4, "mean_absolute_difference_in_changes_between_members_as_percent_of_their_mean_size": 8.2}, "B2GP-PLYP-D3(BJ) against ωB97M-V": {"on_each_member's_sign": {"agree": 7, "disagree": 0}, "on_each_pair's_order": {"agree": 21, "disagree": 0}, "mean_difference": 0.0357, "mean_absolute_difference_as_percent_of_the_mean_size": 3.5, "mean_absolute_difference_in_changes_between_members_as_percent_of_their_mean_size": 2.1}, "CCSD(T) against ωB97M-V": {"on_each_member's_sign": {"agree": 7, "disagree": 0}, "on_each_pair's_order": {"agree": 21, "disagree": 0}, "mean_difference": 0.0343, "mean_absolute_difference_as_percent_of_the_mean_size": 3.6, "mean_absolute_difference_in_changes_between_members_as_percent_of_their_mean_size": 2.8}}}, {"quantity": "the threshold at 0 K of dissociative ionisation, in eV", "methods_and_checks": ["A threshold is the least energy that an electron has to bring for the parts at rest, with no barrier or resonance calculated, and a negative one means that the step gives out energy. Single points in PySCF, in a triple-zeta basis with diffuse functions (quadruple zeta for CCSD(T)), on ωB97X-D3(BJ) structures, with a shared spin–orbit shift and, unless the value is vertical, zero-point energy. A member may never have been made. Each ion has the lowest form that any start reached. Other isomers weren't searched for, and may lie lower. The check that follows covers only the members that are marked as within it. On 16 measured thresholds of dissociative ionisation (of halomethanes, three hydrides and three carbonyls), ωB97M-V is off by a mean of 0.25 eV (2.1%), which passes the limit of 3% that was set beforehand, as do its trends."], "members": [{"member": "e⁻ + TeCl(NH2) → Te(NH2)⁺ + Cl + 2 e⁻ (X = Cl)", "note": "The methods disagree on the spin of Te(NH2)⁺: the singlet is lower in ωB97M-V, by up to 0.02 eV. The relaxed Te(NH2)⁺ is taken as the triplet in every method.", "ωB97M-V": 10.91, "PBE0-D3(BJ)": 10.9, "r²SCAN-D4": 10.85, "B2GP-PLYP-D3(BJ)": 10.78, "CCSD(T)": 10.89}, {"member": "e⁻ + TeBr(NH2) → Te(NH2)⁺ + Br + 2 e⁻ (X = Br)", "note": "The methods disagree on the spin of Te(NH2)⁺: the singlet is lower in ωB97M-V, by up to 0.02 eV. The relaxed Te(NH2)⁺ is taken as the triplet in every method.", "ωB97M-V": 10.34, "PBE0-D3(BJ)": 10.45, "r²SCAN-D4": 10.41, "B2GP-PLYP-D3(BJ)": 10.33, "CCSD(T)": 10.39}, {"member": "e⁻ + Te(NH2)2 → Te(NH2)⁺ + NH2 + 2 e⁻ (X = NH2, amido)", "note": "The methods disagree on the spin of Te(NH2)⁺: the singlet is lower in ωB97M-V, by up to 0.02 eV. The relaxed Te(NH2)⁺ is taken as the triplet in every method.", "ωB97M-V": 10.44, "PBE0-D3(BJ)": 10.36, "r²SCAN-D4": 10.2, "B2GP-PLYP-D3(BJ)": 10.34, "CCSD(T)": 10.46}, {"member": "e⁻ + Te(NH2)(NHtBu) → Te(NH2)⁺ + NHtBu + 2 e⁻ (X = NHtBu, tert-butylamido)", "note": "The methods disagree on the spin of Te(NH2)⁺: the singlet is lower in ωB97M-V, by up to 0.02 eV. The relaxed Te(NH2)⁺ is taken as the triplet in every method.", "ωB97M-V": 10.28, "PBE0-D3(BJ)": 10.19, "r²SCAN-D4": 10.01, "B2GP-PLYP-D3(BJ)": 10.23, "CCSD(T)": 10.34}, {"member": "e⁻ + Te(NH2)(NEtMe) → Te(NH2)⁺ + NEtMe + 2 e⁻ (X = NEtMe, ethylmethylamido)", "note": "The methods disagree on the spin of Te(NH2)⁺: the singlet is lower in ωB97M-V, by up to 0.02 eV. The relaxed Te(NH2)⁺ is taken as the triplet in every method.", "ωB97M-V": 9.95, "PBE0-D3(BJ)": 9.85, "r²SCAN-D4": 9.67, "B2GP-PLYP-D3(BJ)": 9.93, "CCSD(T)": 10.05}, {"member": "e⁻ + Te(NH2)(NEt2) → Te(NH2)⁺ + NEt2 + 2 e⁻ (X = NEt2, diethylamido)", "note": "The methods disagree on the spin of Te(NH2)⁺: the singlet is lower in ωB97M-V, by up to 0.02 eV. The relaxed Te(NH2)⁺ is taken as the triplet in every method.", "ωB97M-V": 9.93, "PBE0-D3(BJ)": 9.84, "r²SCAN-D4": 9.65, "B2GP-PLYP-D3(BJ)": 9.93, "CCSD(T)": 10.04}, {"member": "e⁻ + Te(NH2)(OtBu) → Te(NH2)⁺ + OtBu + 2 e⁻ (X = OtBu, tert-butoxo)", "note": "The methods disagree on the spin of Te(NH2)⁺: the singlet is lower in ωB97M-V, by up to 0.02 eV. The relaxed Te(NH2)⁺ is taken as the triplet in every method.", "ωB97M-V": 10.5, "PBE0-D3(BJ)": 10.37, "r²SCAN-D4": 10.28, "B2GP-PLYP-D3(BJ)": 10.52, "CCSD(T)": 10.64}], "agreement": {"margin": 0.05, "all methods": {"on_each_member's_sign": {"agree": 7, "disagree": 0}, "on_each_pair's_order": {"agree": 16, "disagree": 2, "too_close_to_tell": 3}}, "PBE0-D3(BJ) against ωB97M-V": {"on_each_member's_sign": {"agree": 7, "disagree": 0}, "on_each_pair's_order": {"agree": 17, "disagree": 2, "too_close_to_tell": 2}, "mean_difference": -0.0557, "mean_absolute_difference_as_percent_of_the_mean_size": 0.8, "mean_absolute_difference_in_changes_between_members_as_percent_of_their_mean_size": 21.7}, "r²SCAN-D4 against ωB97M-V": {"on_each_member's_sign": {"agree": 7, "disagree": 0}, "on_each_pair's_order": {"agree": 18, "disagree": 2, "too_close_to_tell": 1}, "mean_difference": -0.183, "mean_absolute_difference_as_percent_of_the_mean_size": 2.0, "mean_absolute_difference_in_changes_between_members_as_percent_of_their_mean_size": 36.7}, "B2GP-PLYP-D3(BJ) against ωB97M-V": {"on_each_member's_sign": {"agree": 7, "disagree": 0}, "on_each_pair's_order": {"agree": 19, "disagree": 0, "too_close_to_tell": 2}, "mean_difference": -0.0414, "mean_absolute_difference_as_percent_of_the_mean_size": 0.5, "mean_absolute_difference_in_changes_between_members_as_percent_of_their_mean_size": 16.4}, "CCSD(T) against ωB97M-V": {"on_each_member's_sign": {"agree": 7, "disagree": 0}, "on_each_pair's_order": {"agree": 19, "disagree": 0, "too_close_to_tell": 2}, "mean_difference": 0.0657, "mean_absolute_difference_as_percent_of_the_mean_size": 0.7, "mean_absolute_difference_in_changes_between_members_as_percent_of_their_mean_size": 16.9}}}, {"quantity": "the threshold at 0 K of dissociative attachment, with the electron on what remains, in eV", "methods_and_checks": ["A threshold is the least energy that an electron has to bring for the parts at rest, with no barrier or resonance calculated, and a negative one means that the step gives out energy. Single points in PySCF, in a triple-zeta basis with diffuse functions (quadruple zeta for CCSD(T)), on ωB97X-D3(BJ) structures, with a shared spin–orbit shift and, unless the value is vertical, zero-point energy. A member may never have been made. Each ion has the lowest form that any start reached. Other isomers weren't searched for, and may lie lower. Thresholds of attachment aren't checked against measurements."], "members": [{"member": "e⁻ + TeCl(NH2) → Te(NH2)⁻ + Cl (X = Cl)", "ωB97M-V": 1.21, "PBE0-D3(BJ)": 1.28, "r²SCAN-D4": 1.28, "B2GP-PLYP-D3(BJ)": 1.19, "CCSD(T)": 1.14}, {"member": "e⁻ + TeBr(NH2) → Te(NH2)⁻ + Br (X = Br)", "ωB97M-V": 0.64, "PBE0-D3(BJ)": 0.83, "r²SCAN-D4": 0.83, "B2GP-PLYP-D3(BJ)": 0.74, "CCSD(T)": 0.64}, {"member": "e⁻ + Te(NH2)2 → Te(NH2)⁻ + NH2 (X = NH2, amido)", "ωB97M-V": 0.75, "PBE0-D3(BJ)": 0.74, "r²SCAN-D4": 0.63, "B2GP-PLYP-D3(BJ)": 0.74, "CCSD(T)": 0.72}, {"member": "e⁻ + Te(NH2)(NHtBu) → Te(NH2)⁻ + NHtBu (X = NHtBu, tert-butylamido)", "ωB97M-V": 0.58, "PBE0-D3(BJ)": 0.57, "r²SCAN-D4": 0.43, "B2GP-PLYP-D3(BJ)": 0.64, "CCSD(T)": 0.59}, {"member": "e⁻ + Te(NH2)(NEtMe) → Te(NH2)⁻ + NEtMe (X = NEtMe, ethylmethylamido)", "ωB97M-V": 0.25, "PBE0-D3(BJ)": 0.23, "r²SCAN-D4": 0.09, "B2GP-PLYP-D3(BJ)": 0.34, "CCSD(T)": 0.31}, {"member": "e⁻ + Te(NH2)(NEt2) → Te(NH2)⁻ + NEt2 (X = NEt2, diethylamido)", "ωB97M-V": 0.24, "PBE0-D3(BJ)": 0.22, "r²SCAN-D4": 0.07, "B2GP-PLYP-D3(BJ)": 0.33, "CCSD(T)": 0.29}, {"member": "e⁻ + Te(NH2)(OtBu) → Te(NH2)⁻ + OtBu (X = OtBu, tert-butoxo)", "ωB97M-V": 0.81, "PBE0-D3(BJ)": 0.75, "r²SCAN-D4": 0.7, "B2GP-PLYP-D3(BJ)": 0.92, "CCSD(T)": 0.9}], "agreement": {"margin": 0.05, "all methods": {"on_each_member's_sign": {"agree": 7, "disagree": 0}, "on_each_pair's_order": {"agree": 16, "disagree": 2, "too_close_to_tell": 3}}, "PBE0-D3(BJ) against ωB97M-V": {"on_each_member's_sign": {"agree": 7, "disagree": 0}, "on_each_pair's_order": {"agree": 17, "disagree": 2, "too_close_to_tell": 2}, "mean_difference": 0.02, "mean_absolute_difference_as_percent_of_the_mean_size": 8.5, "mean_absolute_difference_in_changes_between_members_as_percent_of_their_mean_size": 22.4}, "r²SCAN-D4 against ωB97M-V": {"on_each_member's_sign": {"agree": 7, "disagree": 0}, "on_each_pair's_order": {"agree": 18, "disagree": 2, "too_close_to_tell": 1}, "mean_difference": -0.0643, "mean_absolute_difference_as_percent_of_the_mean_size": 21.7, "mean_absolute_difference_in_changes_between_members_as_percent_of_their_mean_size": 37.6}, "B2GP-PLYP-D3(BJ) against ωB97M-V": {"on_each_member's_sign": {"agree": 7, "disagree": 0}, "on_each_pair's_order": {"agree": 19, "disagree": 0, "too_close_to_tell": 2}, "mean_difference": 0.06, "mean_absolute_difference_as_percent_of_the_mean_size": 10.7, "mean_absolute_difference_in_changes_between_members_as_percent_of_their_mean_size": 15.2}, "CCSD(T) against ωB97M-V": {"on_each_member's_sign": {"agree": 7, "disagree": 0}, "on_each_pair's_order": {"agree": 19, "disagree": 0, "too_close_to_tell": 2}, "mean_difference": 0.0157, "mean_absolute_difference_as_percent_of_the_mean_size": 6.9, "mean_absolute_difference_in_changes_between_members_as_percent_of_their_mean_size": 16.9}}}]}